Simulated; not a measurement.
{"formula": "Ba2Zn2GeSi", "space_group": "P-6m2", "property": "band gap", "method": {"name": "HSE06, without phonons or spin–orbit coupling", "program": "dft", "known_error": "In our tests HSE06 closed several narrow gaps, of up to 0.3 eV, and an optical one of 0.75 eV. A zero can also be false where the real crystal has a lower symmetry."}, "values": {"band_gap_eV": 0.0}, "structure": {"cell": {"a": 4.386, "c": 9.82}, "sites": [["Ba", "2g", 0, 0, 0.2483], ["Zn", "1c", "1/3", "2/3", 0], ["Zn", "1f", "2/3", "1/3", 0.5], ["Ge", "1d", "1/3", "2/3", 0.5], ["Si", "1e", "2/3", "1/3", 0]], "relaxed_in": "r²SCAN", "starting_structure": "a calculated one from the Open Quantum Materials Database"}, "ground_state": {"method": "r²SCAN", "program": "dft", "energy_above_hull_meV_per_atom": 1, "band_gap_eV": 0.0, "magnetic_order": "none"}, "run_times": {"this_property": ["HSE06 single point with band energies (6 atoms, 108 k-points, bands at 2 k-points): 22 s on 16 vCPUs (AMD EPYC)."]}}